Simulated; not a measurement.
{"formula": "SrZn3Sn2", "space_group": "C2/m", "property": "Bader charges", "method": {"name": "r²SCAN, with Bader's analysis of the density", "program": "our DFT code", "known_error": "In our tests on over 100 crystals, our DFT code's and VASP's mean charges of an element differed by 0.01 e in the median, and by about 0.3 e at most, in perchlorates, where our DFT code's match a calculation with all the electrons."}, "notes": ["Sites are numbered by element in the order of the structure's list, and are given only where an element's atoms differ by 0.05 e or more.", "A Bader charge is not an oxidation state: in a salt it's usually smaller, and in an alloy it also counts how the atoms share the space.", "Our own script averages the atoms' charges, and gives any maximum of the density on a bond between two like atoms of a non-metal or metalloid to those atoms.", "Electrons between the atoms, as in an electride, count as an atom's unless the density has a maximum there.", "The values leave out spin–orbit coupling.", "The remaining notes are on the crystal's structure and ground state.", "r²SCAN puts grey tin, the reference for Sn, about 0.1 eV per atom too far below white tin, the metal (against the real difference in Mehl et al., arXiv:2010.07168). So a metal's formation energy can be about 0.1 eV too high for each Sn atom, as our fit to measured intermetallics also finds, with a wide scatter. That changes its energy above the hull only where elemental Sn is a competing phase."], "caution": "The crystal's structure or ground state is in some doubt; see the notes after the results.", "structure": {"cell": {"a": 17.223, "b": 4.556, "c": 7.756, "beta": 111.18}, "sites": [["Sr", "4i", 0.1414, 0, 0.08], ["Zn", "4i", 0.0439, 0, 0.4058], ["Zn", "4i", 0.336, 0, 0.5677], ["Zn", "4i", 0.361, 0, 0.2463], ["Sn", "4i", 0.2055, 0, 0.6819], ["Sn", "4i", 0.4951, 0, 0.8075]], "relaxed_in": "r²SCAN", "starting_structure": "a calculated one from the Alexandria database"}, "values": {"mean_charges_e": {"Sr": 1.39, "Zn": -0.05, "Sn": -0.62}, "charges_of_unlike_sites_e": {"Zn1": -0.03, "Zn2": -0.02, "Zn3": -0.11}, "mean_basin_volumes_Å3": {"Sr": 20.5, "Zn": 19.6, "Sn": 31.3}}, "ground_state": {"method": "r²SCAN", "program": "our DFT code", "energy_above_hull_meV_per_atom": 105, "magnetic_order": "none"}, "notes_on_the_results": {"notes": ["The remaining notes are on the crystal's structure and ground state.", "The crystal's relaxation moved far from the starting structure."]}, "run_times": {"this_property": ["Our DFT code, r²SCAN single point with Bader charges (12 atoms, 405 k-points): 43 s on 16 vCPUs (Intel Xeon)."]}}